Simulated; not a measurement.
{"step": "Ir(C2H4)2(Cp)* → Ir(cyclo[CCHCHCHCH])(C2H4)2* + H*", "covered_by": "(Cp)*, 3 in the cell, or 1.6 a nm²", "abbreviations": {"Cp": "cyclopentadienyl, C5H5"}, "face": "Ir(211)", "about": "Part of a network of reactions for the thermal atomic layer deposition of Ir on itself. The slab was cut from the crystal at rev-vdW-DF2's lattice (a = 3.859 Å), and is 8.5 Å thick, with its lowest 50% of atoms held. It has (111) terraces three atoms wide, between (100) steps. In rev-vdW-DF2's tests of this slab with Cl, CO and an adatom, a finer k-mesh than the energies' moved an energy of adsorption by up to 0.008 eV (0.4%), a wider cell (where the site was the same) by 0.009 eV (0.5%), and more held layers by 0.02 eV (1.2%), where the percentages are of those energies' mean size.", "method": "Plane-wave PAW DFT in our DFT code. rev-vdW-DF2 made the structures and vibrations, from starts that learned potentials proposed, and r²SCAN+rVV10, optB88-vdW and RPBE are single points on those structures. optB88-vdW is close kin to rev-vdW-DF2, so their agreement shows little. RPBE has no dispersion, so it binds large fragments too weakly, to the slab and to each other. A star marks what is adsorbed. Energies are electronic, with no zero-point energy unless they say so. PET-MAD ran with D3 dispersion. The slab is Ir120, with its lowest 60 atoms held, in a cell of 1.82 nm² by 27.5 Å, with a dipole correction. Its k-mesh is 2×2 shifted for structures and 2×2 shifted for energies, which are extrapolated from a Gaussian smearing of 0.2 eV. Each energy had a search for lower electronic states. rev-vdW-DF2's also tested for a magnet, and the other methods have spin only where it found one. In a bond or a structure the slab's atoms are marked (s) and the layer's (l), and z is from the slab's highest atom under the layer alone. Atoms count as bonded within 1.22 times the sum of their covalent radii plus 0.1 Å, and hollows of different stacking aren't told apart. Wavenumbers are with the slab held still, so by the reduced mass the stretch of a bond to one of its atoms is too low, by up to about half where that atom is much the lighter. The layer is held still too, so the stretch of a heavy atom's bond to one of its light atoms can be several times too low. The layer's copies are spectators, and whatever the equation names is added to them. Every structure has that same count, which stay whole on the slab but are arranged anew, and its energy is taken against the layer alone, as its own search arranged it, which needn't be the lowest way. What is added can squeeze the spectators into the rest of a small cell, which can cost more than on a wide face at this coverage. Only a metal atom that is added, bare or in a complex, may bond to spectators, and not if one of its ligands is their like. Any other bond to one counts as another species, and so as another step. Whether such a layer would form, or last at a process's temperature, isn't tested here. Each reactant and product is at its lowest found, in a cell of its own with the whole layer. But Ir(C2H4)2(Cp)* was sought by landing the free molecule, so a lower form may lie behind a barrier. A path may pass through such a form, and the values still count from the given one.", "the_layer_alone_in_rev-vdW-DF2": {"copies_by_their_bonds": {"C to 1 Ir (×5)": 3}}, "search": "The learned potential PET-MAD began 18 scans and 40 guesses with the bonds half made, tried tops in 64 further arrangements of the spectators, and refined the lowest. A further search put DFT's top on the clean face among the spectators. DFT tried only the lowest few paths, and a lower one may exist. Moves between sites, of the spectators too, are taken to be faster than the step.", "known_errors": ["Against 15 barriers of small molecules on Ru, Rh, Ir and NiAl, derived from measurements (three are those of functionals that match molecular beams, one of them RPBE), the mean absolute error was 0.41 eV (46% of the mean size) in rev-vdW-DF2, 0.50 (55%) in r²SCAN+rVV10, 0.35 (39%) in optB88-vdW and 0.16 (18%) in RPBE. On average rev-vdW-DF2 put the 7 from the gas 0.56 eV (77%) too low, the 5 splittings on the surface 0.29 eV (31%) too low and the 3 recombinations 0.28 eV (22%) too high. In rev-vdW-DF2, 29 differences between them of over 0.2 eV (0.87 on average) were 58% off, and 86% had the right sign. So rev-vdW-DF2 missed our pass mark (0.2 eV and 25%, with differences under 50% off and 85% right in sign). RPBE met it. Trends between faces are barely tested. No measured case had a halogen, a precursor or a large ligand, or was on Mo or a silicide.", "In all 26 whole reactions that were checked against tabulated enthalpies (of metal halides, carbonyls and RuO₄), all four methods put the way from the gaseous precursor to the film too far uphill, by a mean 1.6 to 1.9 eV a molecule (47% to 57% of the mean size). Their spread doesn't show this error, and how it's shared among the steps is unknown.", "That check is of clean faces. Among spectators only two values were checked, water's binding among O on Ru and CO's barrier to burning among O on Rh (with 0.44 of a layer, against the measured 0.5), and the mean absolute error was 0.18 eV (20% of the mean size) in rev-vdW-DF2, 0.33 (37%) in r²SCAN+rVV10, 0.18 (21%) in optB88-vdW and 0.27 (30%) in RPBE. These are too few for a pass.", "A lower arrangement may exist. A fragment that is no step's reactant has seldom had such a start.", "Of 161 random states and tops on covered faces, a search twice as long from another seed found one lower by over 0.1 eV for 29 (18%), by 1.12 eV at most, and only a higher one for 25. It found one for 1 of the 2 that had none.", "In 14 random cases with no spin in the narrower cells, VASP's r²SCAN+rVV10 gave the saddles' heights over their two ends within 0.008 eV of this program's on average (1.0% of their mean size), and 0.04 eV at worst."], "outcome": "The top is a saddle that was converged on DFT's forces, with a negative curvature along its mode. DFT relaxations from its two sides gave the structures before and after it. Those could stop at 0.05 eV/Å, so either may be a shelf and no true minimum.", "top_above_the_reactants_eV": {"covered": {"rev-vdW-DF2": 0.45, "r²SCAN+rVV10": 0.32, "optB88-vdW": 0.63, "RPBE": 0.51, "range": "0.31 eV, 65% of their mean size (0.31 eV without RPBE)"}, "clean": {"rev-vdW-DF2": 1.1, "r²SCAN+rVV10": 1.07, "optB88-vdW": 1.23, "RPBE": 1.41}}, "top_above_the_free_molecule_eV": {"covered": {"rev-vdW-DF2": -2.51, "r²SCAN+rVV10": -3.27, "optB88-vdW": -2.17, "RPBE": 1.21, "range": "4.48 eV, 196% of their mean size (1.10 eV without RPBE)", "signs": "differ, but only by RPBE's"}, "clean": {"rev-vdW-DF2": -3.82, "r²SCAN+rVV10": -4.56, "optB88-vdW": -3.51, "RPBE": -0.93}}, "rise_of_the_top_from_the_clean_face_eV": {"rev-vdW-DF2": 1.3, "r²SCAN+rVV10": 1.28, "optB88-vdW": 1.33, "RPBE": 2.14, "range": "0.86 eV, 57% of their mean size (0.05 eV without RPBE)", "signs": "agree"}, "entrance": "PET-MAD pressed the molecule through the layer onto the slab and lifted it off in several ways, and DFT relaxed only the highest point of the lowest one or two, with the height of its centre held and springs that keep its bonds from stretching far, which can raise it. A point whose layer then moved by over 0.8 Å is passed over, so the easiest way in may be lower. It lay 4.3 Å from the slab, and at -0.12 eV against the free molecule in rev-vdW-DF2. So no clear barrier over the gas was seen, but the potential may hide one further in.", "rates": {"about": "By transition-state theory, at kT/h over the highest in free energy of the top and the two sides, with no tunnelling, diffusion or count of equivalent paths. Where two fragments meet, a constant is per site, and is to be multiplied by both coverages. The adsorbate's atoms vibrate harmonically on a rigid slab, with imaginary modes and those under 50 cm⁻¹ raised to that, which understates the entropy of what is loosely bound. They leave out the layer's own vibrations and the entropy of its arrangements. The products apart have no energy here, so no rise to them is counted.", "°C": [200, 300, 400], "forward": {"rev-vdW-DF2_zero_point_change_to_the_top_eV": -0.18, "rev-vdW-DF2_prefactor_over_the_top_at_300_°C_per_s": "7.3e+12", "log10_rate_constant_per_s": {"rev-vdW-DF2": [9.9, 10.5, 10.9], "r²SCAN+rVV10": [11.2, 11.6, 11.8], "optB88-vdW": [8.0, 8.9, 9.5], "RPBE": [9.3, 10.0, 10.5], "range": [3.2, 2.7, 2.3], "range_without_RPBE": [3.2, 2.7, 2.3]}}, "from_the_gas": {"about": "Of an ideal gas that is trapped at every collision, and then either leaves or takes this step, on 15 sites a nm². It assumes a free way to where the path begins, which may be a ready hole in the layer, so the real chance may be orders of magnitude lower.", "collisions_per_site_and_s_at_10_Pa": [4600.0, 4100.0, 3800.0], "log10_chance_per_collision_if_the_way_in_is_free": {"rev-vdW-DF2": [0.0, 0.0, 0.0], "r²SCAN+rVV10": [0.0, 0.0, 0.0], "optB88-vdW": [0.0, 0.0, 0.0], "RPBE": [-18.7, -16.7, -15.3], "range": [18.7, 16.7, 15.3], "range_without_RPBE": [0.0, 0.0, 0.0]}}}, "in_rev-vdW-DF2": {"apart": {"Ir(C2H4)2(Cp)*": "Ir to 5 Ir; C to 1 Ir (×6)", "H*": "H to 2 Ir"}, "along_the_path": {"before": {"eV_against_the_top_on_the_structures_mesh": -0.31, "parting_C14–H15_Å": 1.11, "bonded": "Ir to 5 Ir; C to 1 Ir (×4); C to 2 Ir; H to 1 Ir"}, "top": {"eV_against_the_top_on_the_structures_mesh": 0.0, "parting_C14–H15_Å": 1.4, "bonded": "Ir to 5 Ir; C to 1 Ir (×2); C to 2 Ir (×2); H to 1 Ir (×2)"}, "after": {"eV_against_the_top_on_the_structures_mesh": -0.65, "parting_C14–H15_Å": 2.57, "bonded": "Ir to 5 Ir; C to 1 Ir (×3); C to 2 Ir (×2); H to 1 Ir (×2)"}}, "at_the_top": {"bonds_to_the_slab_Å": {"Ir1–Ir(s)": [2.66, 2.69, 2.79, 2.8, 2.85], "C2–Ir(s)": [2.12], "C11–Ir(s)": [2.12, 2.32], "H13–Ir(s)": [1.83], "C14–Ir(s)": [2.02, 2.42], "H15–Ir(s)": [1.73], "C22–Ir(s)": [2.14]}, "own_bonds_Å": {"Ir1–C5": 2.21, "C2–C5": 1.5, "Ir1–C8": 2.19, "C8–C11": 1.5, "C11–H13": 1.21, "C14–H15": 1.4, "C14–C16": 1.43, "Ir1–C18": 2.12, "C16–C18": 1.46, "Ir1–C20": 2.21, "C18–C20": 1.45, "C14–C22": 1.49, "C20–C22": 1.49}, "bader_charge_e": -0.5, "bader_charges_e": {"Ir1": 0.33, "C2": -0.12, "C5": -0.09, "C8": -0.09, "C11": -0.21, "C14": -0.18, "C16": -0.07, "C18": -0.09, "C20": -0.07, "C22": -0.09}, "work_function_eV": {"the_layer_alone": 4.24, "with_it": 3.89}, "wavenumbers_cm-1": "726i 90 103 130 164 179 197 210 227 234 246 292 319 331 353 425 432 466 477 544 586 598 614 638 674 757 761 774 794 799 825 861 908 914 963 968 988 994 1005 1022 1031 1056 1065 1100 1114 1155 1199 1208 1209 1282 1295 1346 1385 1408 1416 1436 1731 1886 2916 2938 2950 2958 2985 2987 3019 3032 3068 3106 3151", "to_the_nearest_spectators_Å": ["H23–H(l) 1.88", "H21–H(l) 1.93", "H17–H(l) 2.40"], "structure_Å": "Ir1 0.00 0.00 0.93; C2 -2.47 -1.49 1.95; H3 -2.62 -2.49 2.39; H4 -3.43 -0.96 1.95; C5 -1.35 -0.69 2.54; H6 -1.69 0.21 3.07; H7 -0.73 -1.27 3.23; C8 -0.46 1.93 1.85; H9 -0.25 1.86 2.93; H10 0.23 2.65 1.37; C11 -1.90 2.22 1.55; H12 -2.60 1.89 2.33; H13 -2.07 3.42 1.59; C14 3.39 -0.54 1.30; H15 4.75 -0.52 1.62; C16 2.59 0.48 1.91; H17 2.94 1.48 2.16; C18 1.41 -0.14 2.50; H19 1.00 0.19 3.46; C20 1.31 -1.46 1.94; H21 0.74 -2.26 2.41; C22 2.61 -1.82 1.30; H23 3.08 -2.68 1.80; Ir(s) -0.01 1.38 -1.51; Ir(s) 0.51 -1.30 -1.48; Ir(s) 2.34 0.53 -0.60; Ir(s) -1.78 -1.72 -0.04; Ir(s) -2.28 0.97 -0.11; Ir(s) -2.75 3.61 -0.10; Ir(s) 4.83 -0.40 -0.11; Ir(s) 2.95 -2.22 -0.77; H(l) 4.75 -2.96 2.61; H(l) -0.84 -3.35 2.56; H(l) 5.12 2.46 2.30"}}, "notes": ["In RPBE the reactant lies above the free molecule at this structure, so barriers and rates from that state mean little there."], "doubts": ["Some of these results are doubtful; see the notes after them."], "notes_on_the_results": {"doubts": ["Ir(C2H4)2(Cp)* has a ring that lies on the surface, and holds its Ir by only one carbon, so it's well on the way to splitting.", "Ir(C2H4)2(Cp)* on the clean face has a ring that lies on the slab, and holds its Ir by only one carbon, so it's well on the way to splitting.", "In rev-vdW-DF2 1 of 5 starts of Ir(C2H4)2(Cp)* on the clean face didn't stay as they were. The lowest of those became Ir(CH2CH)(C2H4)(Cp)* + H*, 0.21 eV above the given state, which may be short-lived.", "On PET-MAD 14 of 112 starts of Ir(C2H4)2(Cp)* on the clean face broke up, so it may split as it lands. Its state is only the lowest that stayed whole."]}, "run_times": ["a search for a fragment's layers with the learned potential PET-MAD (220 atoms): 7,544 s on 16 vCPUs (AMD EPYC).", "anneals by molecular dynamics, and relaxations with a learned potential, and not DFT (150 atoms): 92 s on one shared H100.", "relaxations with a learned potential, and not DFT (150 atoms): 2 s on one shared H100.", "rev-vdW-DF2 relaxation of a slab in our DFT code, 4 runs (150 atoms): 554 to 1,380 s each on 16 vCPUs (AMD EPYC).", "rev-vdW-DF2 single point on a slab in our DFT code, with a search for lower electronic states, 3 runs (150 to 173 atoms): 99 to 697 s each on 16 vCPUs (AMD EPYC).", "a search for a fragment's poses with the learned potential PET-MAD (143 atoms): 3,011 s on 16 vCPUs (Intel Xeon).", "a search for a step's saddles with the learned potential PET-MAD, 3 runs (143 to 173 atoms): 1,473 to 3,057 s each on 16 vCPUs (Intel Xeon).", "a search for a fragment's poses among spectators with the learned potential PET-MAD (173 atoms): 2,314 s on 16 vCPUs (Intel Xeon).", "rev-vdW-DF2 search for a saddle and its ends in our DFT code, with the learned potential PET-MAD choosing the steps, 3 runs (173 atoms): 3,542 to 6,280 s each on 16 vCPUs (Intel Xeon).", "r²SCAN+rVV10 single point on a slab in our DFT code, with a search for lower electronic states, 2 runs (150 to 173 atoms): 309 to 604 s each on 16 vCPUs (AMD EPYC, Intel Xeon).", "optB88-vdW single point on a slab in our DFT code, with a search for lower electronic states, 2 runs (150 to 173 atoms): 150 to 197 s each on 16 vCPUs (AMD EPYC, Intel Xeon).", "RPBE single point on a slab in our DFT code, with a search for lower electronic states, 2 runs (150 to 173 atoms): 105 to 123 s each on 16 vCPUs (AMD EPYC, Intel Xeon).", "rev-vdW-DF2 force constants of an adsorbate by finite differences in our DFT code, 4 runs (173 atoms): 1,315 to 4,084 s each on 16 vCPUs (AMD EPYC, Intel Xeon)."]}